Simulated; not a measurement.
{"formula": "Rb2MgPd2O6", "space_group": "C2/m", "property": "relaxed structure and formation energy", "method": {"name": "r²SCAN", "program": "dft", "known_error": "On oxides and halides in our tests, it missed measured formation enthalpies by 0.07 eV per atom and volumes by 1% on average. Its competing phases and elements may have used any of our builds. Put on one zero, their energies agreed within 0.13 meV per atom in nine of ten, but about one magnetic run in fifty ended in another state."}, "notes": ["A learned potential took the relaxation's first steps, and DFT finished it. No distortion of lower symmetry was looked for, except any that an order of spins or orbitals brings, so the crystal may be unstable against one.", "The hull is built from a list of measured and predicted phases of these elements, in the same method. Most of those were relaxed by a learned potential and then loosely by DFT, which in a few left the potential's cell as it was.", "In our tests the cohesive energies of 22 transition metals missed by 0.4 eV per atom on average, and a compound carries its elements' errors in proportion.", "A label such as O1 counts that element's sites, in the structure's order.", "The formation energy is relative to bcc Rb, hcp Mg, fcc Pd (ferromagnetic in r²SCAN, unlike the real metal; the moments lower that metal by about 10 meV per Pd atom) and O₂ molecules.", "Our list of phases has no other structure of this formula, so none was compared.", "In our tests on compounds of Rh, Ir, Pd, Pt or Au with oxygen or a halogen, the gap in r²SCAN was typically 30 to 50% narrower than HSE06's, which may itself be too wide."], "values": {"formation_energy_eV_per_atom": -1.349, "energy_above_hull_meV_per_atom": 0, "cohesive_energy_eV_per_atom": 3.94, "band_gap_eV": 1.87, "gap_is_direct": false, "least_direct_gap_eV": 2.04, "density_g_per_cm3": 5.3, "volume_Å3_per_atom": 14.36, "magnetic_order": "none", "dimensions_of_bonding": 3, "is_polar": false, "nearest_neighbours_Å": {"Pd–O": 2.03, "Mg–O": 2.09, "Rb–O": 2.8}, "neighbours": {"Rb": "6 O (2 at 2.80, 2 at 2.81 and 2 at 2.83 Å)", "Mg": "6 O (4 at 2.09 and 2 at 2.10 Å) [MgO₆ octahedron, angles 81 to 99°]", "Pd": "6 O at 2.03 Å [PdO₆ octahedron, angles 81 to 97°]", "O1": "2 Pd at 2.03 Å, 1 Mg at 2.10 Å and 2 Rb at 2.83 Å", "O2": "2 Pd at 2.03 Å, 1 Mg at 2.09 Å and 2 Rb at 2.80 and 2.81 Å"}, "shortest_distances_of_other_pairs_Å": {"Mg–Pd": 3.08, "Rb–Rb": 3.08, "Pd–Pd": 3.08, "Rb–Mg": 3.65, "Rb–Pd": 3.66}, "lowest_mixture_of_other_formulas": [{"formula": "Rb2Pd3O7", "space_group": "P-1", "share_of_atoms": 0.455, "formation_energy_eV_per_atom": -0.858, "structure_is_from": "our own calculations"}, {"formula": "Rb3Pd2O4", "space_group": "Cmcm", "share_of_atoms": 0.239, "formation_energy_eV_per_atom": -1.129, "structure_is_by_analogy": true}, {"formula": "Mg6PdO8", "space_group": "Fm-3m", "share_of_atoms": 0.227, "formation_energy_eV_per_atom": -2.51, "structure_is_by_analogy": true}, {"formula": "RbO2", "space_group": "Immm", "share_of_atoms": 0.08, "formation_energy_eV_per_atom": -0.936, "structure_is_by_analogy": true}], "energy_above_that_mixture_meV_per_atom": -45}, "structure": {"cell": {"a": 5.329, "b": 9.281, "c": 6.619, "beta": 105.17}, "sites": [["Rb", "4g", 0, 0.1658, 0], ["Mg", "2c", 0, 0, 0.5], ["Pd", "4h", 0, 0.3339, 0.5], ["O", "4i", 0.291, 0, 0.3391], ["O", "8j", 0.2221, 0.1712, 0.6591]], "relaxed_in": "r²SCAN", "before_relaxation": {"source": "a guess, made by putting other elements into another crystal's structure, and relaxing or resizing it with learned potentials", "space_group": "C2/m", "cell": {"a": 5.325, "b": 9.289, "c": 6.625, "beta": 105.16}, "sites": [["Rb", "4g", 0, 0.1652, 0], ["Mg", "2c", 0, 0, 0.5], ["Pd", "4h", 0, 0.3341, 0.5], ["O", "4i", 0.2906, 0, 0.3385], ["O", "8j", 0.2221, 0.1713, 0.6598]]}}, "notes_on_the_results": {"notes": ["Through its 6 O, Mg shares edges with 6 Pd. Through its 6 O, Pd shares edges with 3 Mg and 3 Pd. That count leaves out Rb.", "The relaxed crystal is itself among the listed phases, one built by analogy with a form of Na₂MgPd₂O₆.", "No moments survive from a start with parallel spins.", "The band gap is indirect, from the zone-boundary point k = (0, 1, 0) to a point near k = (0.63, 0, −0.4). The least direct gap lies at a point near k = (0.08, 1, 0.07). Here k is in the reciprocal axes of the conventional cell."]}, "run_times": {"relaxation_and_ground_state": ["The learned potential PET-MAD, first guess at the structure, which DFT may not use (11 atoms): 14 s on 4 vCPUs (AMD EPYC).", "r²SCAN single point, 2 runs (11 atoms): 20 s (75 k-points, spin-polarised) and 23 s (245 k-points) on 4 vCPUs (Intel Xeon).", "r²SCAN relaxation (11 atoms, 75 k-points, 4 steps): 17 s on 4 vCPUs (Intel Xeon).", "r²SCAN single point with band energies (11 atoms, 80 k-points, bands at 116 k-points): 11 s on 16 vCPUs (Intel Xeon).", "r²SCAN single point with band energies, 2 runs (11 atoms, 80 k-points): 17 s (bands at 66 k-points) and 23 s (bands at 51 k-points) on 4 vCPUs (Intel Xeon).", "Together these used 11 vCPU-minutes."]}}